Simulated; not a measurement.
{"formula": "KRaEuWO6", "space_group": "F-43m", "property": "electric field gradients and quadrupole couplings", "method": {"name": "r²SCAN", "program": "dft", "known_error": "In our tests on 74 crystals, none a known magnet or with a U, 83 quadrupole couplings lay typically 10% from the measured ones, but small ones can be far off, and in four salts with nearly degenerate d orbitals Fe's Mössbauer splittings were mostly 1.6 to 3 times too large."}, "notes": ["The gradients are for atoms at rest. Vzz is the tensor's principal value of largest size. A coupling is the size of eQVzz/h, for the isotope's tabulated quadrupole moment Q (Stone, IAEA, INDC(NDS)-0833, 2021).", "Spin–orbit coupling is left out, which can move the gradients at and beside Eu and W. In our tests it moved some heavy elements' by next to nothing, and Bi's in Bi₂Se₃ by over half.", "We haven't compared a gradient at Ra and W with measurement, so the known error doesn't cover it.", "The remaining notes are on the crystal's structure and ground state.", "Nearly all the compounds of Ra from which the hull is built are copies of like elements' compounds, so a missing competing phase is likelier than usual.", "r²SCAN puts Eu's filled 4f levels too high, which narrows the gap of a compound of divalent Eu or closes it, and its volume can be 5% too small. It also binds trivalent Eu too weakly, by about 0.6 eV for each Eu atom beyond its usual error, in our test against measurement.", "Beside the open 4f shell of trivalent Ce, Eu or Yb, the gap in r²SCAN usually opens at the 4f levels, and was 4 to 8 times too narrow in our tests on five oxides.", "r²SCAN can choose the wrong magnetic order, or give one to a crystal that really has none."], "caution": "The crystal's structure or ground state is in some doubt; see the notes after the results.", "values": {"sites": {"K": {"Vzz_1e21_V_per_m2": -0.026, "asymmetry": 0.0, "isotope": "39K", "quadrupole_coupling_size_MHz": 0.039, "highest_NQR_line_MHz": 0.019}, "Ra": {"Vzz_1e21_V_per_m2": -0.59, "asymmetry": 0.0}, "Eu": {"Vzz_1e21_V_per_m2": null}, "W": {"Vzz_1e21_V_per_m2": -0.56, "asymmetry": 0.0}, "O": {"Vzz_1e21_V_per_m2": -1.38, "asymmetry": 0.68, "isotope": "17O", "quadrupole_coupling_size_MHz": 0.856, "highest_NQR_line_MHz": 0.239}}}, "structure": {"cell": {"a": 8.468}, "sites": [["K", "4a", 0, 0, 0], ["Ra", "4b", 0.5, 0.5, 0.5], ["Eu", "4c", 0.25, 0.25, 0.25], ["W", "4d", 0.75, 0.75, 0.75], ["O", "24g", 0.5222, 0.25, 0.25]], "relaxed_in": "r²SCAN", "starting_structure": "a guess, made by putting other elements into another crystal's structure, with its cell estimated from like compounds, by learned potentials and a fit to DFT's volumes"}, "ground_state": {"method": "r²SCAN", "program": "dft", "energy_above_hull_meV_per_atom": 1, "magnetic_order": "ferromagnetic", "kind_of_order_is_decided_in_this_method": false}, "notes_on_the_results": {"notes": ["In 10²¹ V/m², Vzz comes out as +0.06 (asymmetry 0.00) at Eu. That isn't given as a value, since the f shell isn't half full, and this calculation can't be relied on for which of its orbitals are filled.", "By Löwdin's projections, O's p orbital along the axis of Vzz holds 1.69 electrons, and the two across it 1.63 each on average. These counts move charge from anions to cations, so they compare only between sites with like neighbours, and to about 0.03 electron. In our tests an imbalance of under 0.2 electron followed the gradient poorly.", "The gradients are those of the magnetic state, whose order, uneven filling of the orbitals or slight distortion can give a site a gradient or an asymmetry that the structure's symmetry forbids. Where it makes a site's atoms differ, the largest is given. Vzz runs from −1.38 to −1.15 at O. An NQR line leaves out the hyperfine field of that order, which would split it.", "The remaining notes are on the crystal's structure and ground state.", "Its Eu has a moment of about 6 μB, which marks it as trivalent, or nearly so. The real trivalent ion has no moment in its ground state, since its orbital moment, which is left out here, cancels its spin. r²SCAN also puts its one empty majority-spin 4f level at or just above the Fermi level, which closes any real gap or makes it far too narrow.", "The magnetic order is undecided, since the lowest states are too close to rank with confidence.", "A distortion to a lower symmetry strains the crystal by up to 0.4%, which is averaged out in the structure that is given."]}, "run_times": {"this_property": ["r²SCAN single point with electric field gradients (10 atoms, 7×7×7 k-mesh, spin-polarised): 2.1 min on 4 vCPUs (Intel Xeon).", "r²SCAN single point (10 atoms, 7×7×7 k-mesh, spin-polarised): 91 s on 4 vCPUs (Intel Xeon).", "Together these used 14 vCPU-minutes."]}}